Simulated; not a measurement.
{"formula": "Ca2Pd3", "space_group": "Immm", "property": "relaxed structure and formation energy", "method": {"name": "r²SCAN", "program": "dft", "known_error": "On alloys and other crystals with few anions or none in our tests, it missed measured formation enthalpies by 0.05 eV per atom and volumes by 1.5% on average. Its competing phases and elements may have used one too. Put on one zero, their energies agreed within 0.13 meV per atom in nine of ten, but about one magnetic run in fifty ended in another state."}, "notes": ["A learned potential took the relaxation's first steps, and DFT finished it. No distortion of lower symmetry was looked for, except any that an order of spins or orbitals brings, so the crystal may be unstable against one.", "The hull is built from a list of measured and predicted phases of these elements, in the same method. Most of those were relaxed by a learned potential and then loosely by DFT, which in a few left the potential's cell as it was.", "In our tests the cohesive energies of 22 transition metals missed by 0.4 eV per atom on average, and a compound carries its elements' errors in proportion.", "The states at the Fermi level are averaged over about 0.1 eV.", "A label such as Pd1 counts that element's sites, in the structure's order.", "The formation energy is relative to fcc Ca and fcc Pd (ferromagnetic in r²SCAN, unlike the real metal; the moments lower that metal by about 10 meV per Pd atom).", "Our list of phases has no other structure of this formula, so none was compared."], "structure": {"cell": {"a": 4.513, "b": 5.5, "c": 8.437}, "sites": [["Ca", "4i", 0, 0, 0.3002], ["Pd", "2b", 0, 0.5, 0.5], ["Pd", "4g", 0, 0.2594, 0]], "relaxed_in": "r²SCAN", "before_relaxation": {"source": "a calculated one from the Alexandria database", "space_group": "Immm", "cell": {"a": 4.551, "b": 5.561, "c": 8.486}, "sites": [["Ca", "4i", 0, 0, 0.3001], ["Pd", "2b", 0, 0.5, 0.5], ["Pd", "4g", 0, 0.2602, 0]]}}, "values": {"formation_energy_eV_per_atom": -0.69, "energy_above_hull_meV_per_atom": 7, "cohesive_energy_eV_per_atom": 3.98, "band_gap_eV": 0.0, "states_at_fermi_level_per_eV_per_atom": 0.31, "unenhanced_sommerfeld_coefficient_mJ_per_K2_per_mol_of_atoms": 0.73, "density_g_per_cm3": 6.33, "volume_Å3_per_atom": 20.94, "magnetic_order": "none", "dimensions_of_bonding": 3, "is_polar": false, "nearest_neighbours_Å": {"Pd–Pd": 2.65, "Ca–Pd": 2.91}, "neighbours": {"Ca": "10 Pd at 2.91 to 3.39 Å and 5 Ca (1 at 3.37 and 4 at 3.66 Å)", "Pd1": "4 Pd at 2.67 Å and 8 Ca (4 at 3.23 and 4 at 3.39 Å) [distorted icosahedron]", "Pd2": "4 Pd (1 at 2.65, 2 at 2.67 and 1 at 2.85 Å) and 6 Ca (2 at 2.91 and 4 at 3.11 Å)"}, "lowest_mixture_of_other_formulas": [{"formula": "CaPd2", "space_group": "Fd-3m", "share_of_atoms": 0.6, "formation_energy_eV_per_atom": -0.716, "structure_is_from": "the Materials Project"}, {"formula": "CaPd", "space_group": "Cmcm", "share_of_atoms": 0.4, "formation_energy_eV_per_atom": -0.67, "structure_is_by_analogy": true}], "energy_above_that_mixture_meV_per_atom": 7}, "notes_on_the_results": {"notes": ["The relaxed crystal is itself among the listed phases, one from Alexandria.", "No lower state came from starting with parallel spins."]}, "run_times": {"relaxation_and_ground_state": ["The learned potential PET-MAD, first guess at the structure, which DFT may not use (5 atoms): 8 s on 4 vCPUs (AMD EPYC).", "r²SCAN single point, 5 runs (5 atoms): from 5 s (384 k-points, light settings) to 12 s (864 k-points) on 4 vCPUs, summing to 39 s.", "r²SCAN relaxation (5 atoms, 384 k-points, 5 steps): 8 s on 16 vCPUs (AMD EPYC).", "r²SCAN single point with band energies (5 atoms, 480 k-points, bands at 322 k-points): 11 s on 4 vCPUs (AMD EPYC 9R45).", "Together these used 6.0 vCPU-minutes."]}}